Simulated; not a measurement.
{"formula": "KCo(SO4)2", "space_group": "P-1", "property": "relaxed structure and formation energy", "method": {"name": "r²SCAN+U (U = 2.3 eV on Co)", "program": "dft", "known_error": "On oxides and halides with a U in our tests, it missed measured formation enthalpies by 0.03 eV per atom and volumes by 1% on average. Its competing phases and elements may have used any of our builds. Put on one zero, their energies agreed within 0.13 meV per atom in nine of ten, but about one magnetic run in fifty ended in another state."}, "notes": ["A learned potential took the relaxation's first steps, and DFT finished it. No distortion of lower symmetry was looked for, except any that an order of spins or orbitals brings, so the crystal may be unstable against one.", "The hull is built from a list of measured and predicted phases of these elements, in the same method. Most of those were relaxed by a learned potential and then loosely by DFT, which in a few left the potential's cell as it was.", "The energies of the metals with a U, and of O₂, F₂ and Cl₂, each have a shift that is fitted to measured formation enthalpies.", "A label such as O1 counts that element's sites, in the structure's order.", "The formation energy is relative to bcc K, Co's fitted energy, orthorhombic S₈ and O₂'s fitted energy.", "Its gap is called direct or indirect in the zone of the magnetic cell, which is twice as large as the crystal's primitive cell and folds its bands.", "In our tests on oxides, the gap in r²SCAN with a U missed measured ones by 0.5 eV on average, and was about as often too wide as too narrow.", "r²SCAN+U can choose the wrong magnetic order, or give one to a crystal that really has none.", "With a U, an order of the d orbitals can distort a crystal far more than it really does."], "caution": "Some of these results are doubtful; see the notes after them.", "structure": {"cell": {"a": 4.757, "b": 4.781, "c": 8.019, "alpha": 89.24, "beta": 88.94, "gamma": 60.63}, "sites": [["K", "1a", 0, 0, 0], ["Co", "1b", 0, 0, 0.5], ["S", "2i", 0.3308, 0.3392, 0.2885], ["O", "2i", 0.0559, 0.6457, 0.3484], ["O", "2i", 0.29, 0.0658, 0.3551], ["O", "2i", 0.3328, 0.3312, 0.1076], ["O", "2i", 0.3616, 0.6977, 0.6503]], "relaxed_in": "r²SCAN+U (U = 2.3 eV on Co)", "before_relaxation": {"source": "a calculated one from the Alexandria database", "space_group": "P-3", "cell": {"a": 4.894, "c": 8.222}, "sites": [["K", "1a", 0, 0, 0], ["Co", "1b", 0, 0, 0.5], ["S", "2d", "1/3", "2/3", 0.2915], ["O", "2d", "1/3", "2/3", 0.1135], ["O", "6g", 0.0709, 0.3594, 0.3533]]}}, "values": {"formation_energy_eV_per_atom": -1.64, "energy_above_hull_meV_per_atom": 8, "band_gap_eV": 1.41, "gap_is_direct": false, "least_direct_gap_eV": 1.44, "density_g_per_cm3": 3.03, "volume_Å3_per_atom": 13.24, "magnetic_order": "antiferromagnetic", "kind_of_order_is_decided_in_this_method": false, "net_moment_μB_per_formula_unit": 0.0, "dimensions_of_bonding": 3, "is_polar": false, "nearest_neighbours_Å": {"S–O": 1.45, "Co–O": 1.93, "K–O": 2.88}, "neighbours": {"K": "12 O at 2.88 to 3.27 Å", "Co": "6 O (2 at 1.93, 2 at 2.00 and 2 at 2.02 Å) [CoO₆ octahedron, angles 87 to 93°]", "S": "4 O (1 at 1.45, 2 at 1.48 and 1 at 1.50 Å)", "O1, O2 and O4": "1 S at 1.48 to 1.50 Å, 1 Co at 1.93 to 2.02 Å (S–O–Co 136 to 139°) and 1 K at 3.19 to 3.27 Å", "O3": "1 S at 1.45 Å and 3 K (1 at 2.88, 1 at 2.89 and 1 at 2.91 Å)"}, "shortest_distances_of_other_pairs_Å": {"K–S": 3.59}, "lowest_mixture_of_other_formulas": [{"formula": "CoSO4", "space_group": "Cmcm", "share_of_atoms": 0.5, "formation_energy_eV_per_atom": -1.553, "structure_is_from": "the Materials Project"}, {"formula": "K2S2O7", "space_group": "C2/c", "share_of_atoms": 0.458, "formation_energy_eV_per_atom": -1.902, "structure_is_from": "the Materials Project"}, {"formula": "O2", "share_of_atoms": 0.042}], "energy_above_that_mixture_meV_per_atom": 8}, "notes_on_the_results": {"notes": ["The crystal's relaxation began in space group P-3 with 12 atoms in the primitive cell, and didn't keep that symmetry.", "Through its 6 O, Co shares corners with 6 S. Through its 4 O, S shares corners with 3 Co. That count leaves out K.", "No other structure of this formula was found to lie lower.", "Occupations of the d shells' natural orbitals, out of 1 for each spin, with U = 2.3 eV on Co: Co, majority 1.00 × 3, 0.99 × 2 and minority 1.00, 0.34, 0.20, 0.18, 0.12.", "The electrons with a U may settle in several states, and this is the lowest that a search found in this cell. The orbitals with a U have less symmetry than the starting structure, and the atoms were free to follow."]}, "run_times": {"relaxation_and_ground_state": ["The learned potential PET-OMat, first guess at the structure, which DFT may not use (12 atoms): 14 s on 4 vCPUs (AMD EPYC).", "r²SCAN+U single point (12 atoms, 75 k-points, spin-polarised): 37 s on 4 vCPUs (Intel Xeon).", "r²SCAN+U search for the lowest filling of the orbitals, 4 runs (spin-polarised, light settings): from 55 s to 93 s (both of those: 12 atoms, 18 k-points) on 4 vCPUs (Intel Xeon), summing to 4.5 min.", "r²SCAN+U single point, 15 runs: from 7 s (12 atoms, 48 k-points, light settings) to 45 s (12 atoms, 75 k-points, spin-polarised) on 4 vCPUs (Intel Xeon), summing to 7.9 min.", "r²SCAN+U single point, 8 runs (24 atoms, spin-polarised): from 6 s (24 k-points, light settings) to 23 s (128 k-points) on 16 vCPUs (AMD EPYC), summing to 73 s.", "r²SCAN+U relaxation, 7 runs: from 13 s (12 atoms, 75 k-points, spin-polarised, 7 steps) to 2.6 min (12 atoms, 75 k-points, spin-polarised, 19 steps) on 16 vCPUs, summing to 6.3 min.", "r²SCAN+U single point with band energies, 2 runs (24 atoms, 128 k-points, spin-polarised): 29 s (bands at 146 k-points) and 47 s (bands at 68 k-points) on 16 vCPUs.", "Together these used 3.2 vCPU-hours."]}}